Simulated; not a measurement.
{"formula": "KZr(HPO4)(PO4)", "space_group": "P2/c", "property": "point defect", "of": {"defect": "Ba on K's site", "site": ["K", "2e", 0, 0.0244, 0.25]}, "method": {"name": "HSE06 supercell at one k-point, with the atoms held where r²SCAN left them after a search in PBEsol, and corrected for its size", "program": "VASP 6.6.1, with our DFT code for the band gap and the permittivities, and pydefect 0.10.1 for the correction"}, "notes": ["Charges from +1 to −1 were calculated, in a supercell of 104 atoms whose images lie 10.7 Å apart. There, at one mean-value k-point, away from Γ, VASP relaxed eleven defect structures with PBEsol, and then, with r²SCAN, the best at each charge that the defect held. A relaxation stops, often at its first step in the second functional, once it is predicted to gain under 4 meV more in the first or 8 meV in the second, and that gain is counted. One that runs out of steps may have up to 50 meV left. The size correction (after Kumagai and Oba) uses a static permittivity of 7.7 to 8.5 by axis. Of two sites it is on the one that is lowest at a charge of +1, by 0.00 eV in PBEsol. Its other charges were started only there, and on another site its levels may differ.", "Only the nearest neighbours are listed, so longer bonds may be left out.", "The remaining notes are on the crystal's structure and ground state.", "The gap in r²SCAN is typically 20 to 30% too narrow, by our tests."], "caution": "Some of these results are doubtful; see the notes after them.", "structure": {"cell": {"a": 9.278, "b": 5.382, "c": 16.589, "beta": 114.28}, "sites": [["K", "2e", 0, 0.0244, 0.25], ["K", "2f", 0.5, 0.9381, 0.25], ["Zr", "4g", 0.2527, 0.2256, 0.4982], ["H", "4g", 0.2528, 0.4634, 0.2425], ["P", "4g", 0.1627, 0.2733, 0.111], ["P", "4g", 0.3347, 0.2747, 0.8847], ["O", "4g", 0.0126, 0.2408, 0.4098], ["O", "4g", 0.1942, 0.4925, 0.5698], ["O", "4g", 0.2263, 0.0418, 0.0839], ["O", "4g", 0.254, 0.296, 0.7846], ["O", "4g", 0.2548, 0.2913, 0.2142], ["O", "4g", 0.2639, 0.0554, 0.9161], ["O", "4g", 0.3126, 0.4857, 0.4285], ["O", "4g", 0.4874, 0.2223, 0.5865]], "relaxed_in": "r²SCAN", "starting_structure": "a calculated one from the Materials Project"}, "values": {"host_band_gap_eV": 6.18, "stable_charges": [1, 0], "further_charges_may_be_stable": true, "transition_levels": [{"charges": "+1/0", "above_valence_band_eV": null, "below_conduction_band_eV": null}]}, "ground_state": {"method": "r²SCAN", "program": "our DFT code", "energy_above_hull_meV_per_atom": 5, "magnetic_order": "none"}, "notes_on_the_results": {"notes": ["VASP then ran HSE06 on two of the defect's structures and on the perfect cell, with the atoms held. Those are the states that were stable in r²SCAN or might become so, and the hybrid hasn't tested any other charge. The valence-band top is the perfect cell's highest level, moved by r²SCAN's step from its k-point to the true top, and the gap of 6.2 eV is HSE06's by our DFT code.", "As the Fermi level rises through the gap, the defect's charge goes from +1 to 0. (+1/0) isn't settled: at a charge of 0, the study in r²SCAN, with self-interaction taken out, traps its electron, and the hybrid binds it less than that study does, and by under 0.6 eV if at all, on a structure from that study. It isn't known whether the defect can turn negative.", "Counting from the valence-band top, the study from r²SCAN's energies, in the same gap, has (+1/0) at 4.85 eV. That study's energy at a charge of 0 isn't plain r²SCAN's, whose self-interaction tends to spread a carrier. The trapped electron's energy is taken from its orbital, as calculated in the same structure without that carrier.", "At a charge of +1, it has 8 O at 2.76 to 2.92 Å, 2 H at 3.35 Å and 2 P at 3.43 Å, where K had 8 O at 2.78 to 3.03 Å, 2 H at 3.37 Å and 2 P at 3.39 Å.", "With self-interaction taken out, the study in r²SCAN traps an electron 1.33 eV from the conduction-band bottom, at a charge of 0. Methods can differ by half an eV or more on such a carrier, even on one structure.", "At a charge of −1 the extra electrons spread widely from each of the search's usual starting structures that settled in PBEsol, whose conduction band lies too low. So four distorted starting structures were relaxed again at a k-point where that band lies 0.19 eV higher. None gave a settled structure with those electrons localised in the gap. A DX centre isn't ruled out.", "These further numbers aren't settled. A state at a charge of 0 isn't counted, since a carrier is bound less than in r²SCAN with its self-interaction taken out. If it is counted, then by HSE06's own states, at +1 and 0, (+1/0) lies 0.41 eV below the conduction-band bottom.", "No starting structure put a second electron into the first one's distortion, so a state with two may lie lower than any here, which would deepen its level or add one.", "HSE06 often makes so wide a gap too narrow, by a few tenths of an eV or, in the widest, by over 2 eV, so levels may lie further from one edge or both than is given, and one just inside the true gap may be missed."], "on_the_method": {"known_error": "Twenty donors' levels were 0.13 eV from measured ones on average, but the eight deeper than 0.1 eV were 0.3 off and the worst 1.2."}}, "run_times": {"this_property": ["Our DFT code, r²SCAN single point (52 atoms, 12 k-points): 11 s on 16 vCPUs (AMD EPYC).", "Our DFT code, HSE06 single point with band energies (52 atoms, 8 k-points, bands at 3 k-points): 2.7 min on 32 vCPUs (AMD EPYC).", "Our DFT code, r²SCAN single point with band energies (52 atoms, 30 k-points, bands at 4 k-points): 17 s on 16 vCPUs (AMD EPYC).", "Our DFT code, r²SCAN DFPT Γ-point phonons, permittivity and Born charges with their ground state (52 atoms, 12 k-points, further k-points of its own for the field's response): 2.7 min on 16 vCPUs (AMD EPYC).", "pydefect, finite-size charge corrections, 15 runs: 2 to 4 s each on 4 vCPUs, summing to 39 s.", "Its runs, timed or not, include those on the perfect crystal, and the semilocal search for the defect's structures."]}}